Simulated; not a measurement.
{"formula": "Ba3TiS5", "space_group": "I4/mcm", "property": "lattice thermal conductivity", "of": {"temperature_K": 300}, "method": {"name": "the phonons' Boltzmann equation with three-phonon, four-phonon and isotope scattering, and wave-like tunnelling between branches, on forces from r²SCAN+rVV10", "program": "The DFT code, phono3py 4.13 and FourPhonon 1.3, with our own scripts for the force constants", "known_error": "In our test of r²SCAN near 300 K on 7 crystals with such strongly damped phonons, it was typically a factor of 1.4 from the measured value, and mostly too low."}, "notes": ["The conductivity is a mean over directions, for the perfect lattice as it is at 0 K, whether or not that survives to this temperature.", "The force constants were fitted to the forces in 66 randomly displaced supercells, with Born charges found by perturbation theory with r²SCAN.", "The strongest bonds set the cubic forces' share, which says little of a loosely held atom.", "The carriers' medians are weighted by the heat that each mode carries, and that of the free path needn't be the product of the other two. These medians follow whichever modes still carry the heat, so more scattering can raise them.", "Branches are counted from the lowest at each wavevector.", "The phonons' mesh has 490 wavevectors, and a listed mode's share of the heat is that of all its equivalent wavevectors together. The modes nearest Γ also stand for the longer waves that the mesh misses, so their shares, and those of the lowest frequencies, depend on the mesh. The four-phonon rates are sampled at random, so the lifetime and share of a mode that is scattered mostly that way can be far off.", "Tunnelling between branches is in the conductivity, and is left out of the shares of the heat and of the medians.", "The grains' walls are taken to scatter every phonon.", "An element's sites are numbered in the order in which the structure lists them.", "Wavevectors q are in the reciprocal axes of the conventional cell.", "The remaining notes are on the crystal's structure and ground state.", "The gap in r²SCAN+rVV10 is typically 20 to 30% too narrow, by our tests."], "caution": "Some of these results are doubtful; see the notes after them.", "values": {"conductivity_W_per_m_K": 0.87, "conductivity_by_axis_W_per_m_K": {"a": 0.87, "b": 0.87, "c": 0.85}, "isotopically_pure_conductivity_W_per_m_K": 0.87, "conductivity_in_100_nm_grains_W_per_m_K": 0.76, "frequency_below_which_heat_is_carried_in_100_nm_grains_cm-1": {"50%": 49, "90%": 185}, "percent_of_heat_by_the_lowest_three_branches_in_100_nm_grains": 52, "lattice_thermal_diffusivity_mm2_per_s": 0.62, "isochoric_heat_capacity_MJ_per_m3_K": 1.4, "heat_carriers": {"median_free_path_nm": 7.3, "median_speed_km_per_s": 2.0, "median_lifetime_ps": 3.2, "percent_of_heat_capacity_that_carries_half_the_heat": 0.99}, "frequency_below_which_heat_is_carried_cm-1": {"50%": 40, "90%": 164}, "percent_of_heat_by_frequency_cm-1": {"0 to 25": 30, "25 to 50": 28, "50 to 75": 9, "75 to 100": 10, "100 to 125": 5, "125 to 150": 5, "150 to 175": 3, "175 to 200": 3, "200 to 225": 4, "over 225": 3}, "percent_of_heat_by_branch": {"1": 23, "2": 19, "3": 17, "4": 1, "5": 1, "6": 2, "7 to 54": 37}, "modes_that_carry_the_most_heat": [{"branch": 3, "at": "q = (1/7, 0, 0)", "equivalent_wavevectors": 4, "frequency_cm-1": 22, "speed_km_per_s": 3.9, "lifetime_ps": 15, "percent_of_heat": 5.0}, {"branch": 1, "at": "q = (1/7, 0, 0)", "equivalent_wavevectors": 4, "frequency_cm-1": 14, "speed_km_per_s": 2.5, "lifetime_ps": 36, "percent_of_heat": 4.8}, {"branch": 2, "at": "q = (1/7, 0, 1/5)", "equivalent_wavevectors": 8, "frequency_cm-1": 20, "speed_km_per_s": 2.6, "lifetime_ps": 16, "percent_of_heat": 3.7}, {"branch": 2, "at": "q = (1/7, 0, 0)", "equivalent_wavevectors": 4, "frequency_cm-1": 16, "speed_km_per_s": 2.8, "lifetime_ps": 17, "percent_of_heat": 2.8}, {"branch": 3, "at": "q = (0, 0, 1/5)", "equivalent_wavevectors": 2, "frequency_cm-1": 21, "speed_km_per_s": 4.2, "lifetime_ps": 18, "percent_of_heat": 2.7}, {"branch": 3, "at": "q = (1/7, 1/7, 0)", "equivalent_wavevectors": 4, "frequency_cm-1": 33, "speed_km_per_s": 3.9, "lifetime_ps": 9.6, "percent_of_heat": 2.6}, {"branch": 1, "at": "q = (1/7, 0, 1/5)", "equivalent_wavevectors": 8, "frequency_cm-1": 15, "speed_km_per_s": 2.0, "lifetime_ps": 14, "percent_of_heat": 2.0}, {"branch": 1, "at": "q = (1/7, 1/7, 1/5)", "equivalent_wavevectors": 8, "frequency_cm-1": 21, "speed_km_per_s": 2.3, "lifetime_ps": 12, "percent_of_heat": 1.9}], "heat_capacity_weighted_anharmonic_linewidth_percent_of_frequency": 4.6, "cubic_forces_at_classical_thermal_displacements_percent_of_harmonic": 18, "four_phonon_percent_of_heat_carrying_phonons_scattering": 18, "tunnelling_percent_of_conductivity": 27}, "structure": {"cell": {"a": 8.421, "c": 13.869}, "sites": [["Ba", "4a", 0, 0, 0.25], ["Ba", "8h", 0.1612, 0.6612, 0], ["Ti", "4b", 0, 0.5, 0.25], ["S", "4c", 0, 0, 0], ["S", "16l", 0.1492, 0.6492, 0.3478]], "relaxed_in": "r²SCAN+rVV10", "starting_structure": "a measured one from the Crystallography Open Database"}, "ground_state": {"method": "r²SCAN+rVV10", "program": "dft", "energy_above_hull_meV_per_atom": 0, "magnetic_order": "none"}, "notes_on_the_results": {"notes": ["The conductivity would be 22% higher without four-phonon scattering, and unchanged in the relaxation-time approximation.", "Our own correction for the longest sound waves, which phono3py's mesh samples poorly, gives 10% of the conductivity.", "Tunnelling isn't calculated again for the mean values without four-phonon scattering, with one isotope of each element and in grains, but is held at 0.23 W/(m K).", "By the fitted force constants, the lowest optical mode at Γ is 50 cm⁻¹, moving the atoms mostly along c, with 99% of its kinetic energy on Ba (87% on Ba1 and 12% on Ba2); and the lowest mode of the waves that double the cell, at the zone-boundary point q = (0, 0, 1), is 32 cm⁻¹, with 60% of its kinetic energy on S (30% on S1 and 29% on S2) and 40% on Ba (40% on Ba1). Under 40 cm⁻¹ the fit can be off by tens of cm⁻¹, and can hide a weak instability.", "At 300 K its phonons are strongly damped. Heat then also shifts their frequencies, which is left out, and can change the value by a third or more.", "A separate calculation of its harmonic spectrum, by frozen waves, found no imaginary mode at its own wavevectors."]}, "run_times": {"this_property": ["Drawing of randomly displaced supercells: 2 s on 4 vCPUs (Intel Xeon).", "r²SCAN+rVV10 single point, 70 runs: from 9 s (54 atoms, 4 k-points) to 59 s (90 atoms, 12 k-points) on 16 vCPUs (AMD EPYC), summing to 25 min.", "r²SCAN DFPT permittivity and Born charges with their ground state (18 atoms, 32 k-points, further k-points of its own for the field's response): 24 s on 16 vCPUs (AMD EPYC).", "phono3py and FourPhonon, phonon Boltzmann transport with three-phonon scattering and randomly sampled four-phonon processes, after a fit of force constants to given forces (18 atoms, 490 three-phonon q-points): 3.2 min on 16 vCPUs (Intel Xeon).", "Together these used 7.7 vCPU-hours."]}}